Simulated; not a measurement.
{"formula": "K2MnCrN4", "space_group": "C2", "property": "band gap", "method": {"name": "HSE06, without phonons or spin–orbit coupling", "program": "dft", "known_error": "In our tests HSE06 and r²SCAN disagreed on which magnets are half-metals, as on Co₂MnSi and Co₂FeSi, and we have no test of one spin's gap against measurement."}, "notes": ["HSE06 exaggerates a metal's splitting of the spins, and can make a half-metal of one that really has no such gap, or no moments.", "The calculation keeps the crystal's symmetry, so it could miss a gap that needs orbitals or charges to order, or atoms to pair.", "The remaining notes are on the crystal's structure and ground state.", "r²SCAN can give a metal moments that are too large, or that the real one lacks, and can choose the wrong order."], "caution": "The crystal's structure or ground state is in some doubt; see the notes after the results.", "values": {"band_gap_eV": 0.0, "gap_of_one_spin_eV": 1.03}, "structure": {"cell": {"a": 7.93, "b": 7.99, "c": 7.707, "beta": 90.3}, "sites": [["K", "2a", 0, 0, 0], ["K", "2b", 0, 0.4431, 0.5], ["K", "4c", 0.2235, 0.7303, 0.2692], ["Mn", "2a", 0, 0.4474, 0], ["Mn", "2b", 0, 0.9999, 0.5], ["Cr", "4c", 0.2244, 0.7233, 0.7595], ["N", "4c", 0.0793, 0.575, 0.8308], ["N", "4c", 0.1165, 0.8777, 0.6402], ["N", "4c", 0.1332, 0.1243, 0.3786], ["N", "4c", 0.1703, 0.3145, 0.0683]], "relaxed_in": "r²SCAN", "starting_structure": "a calculated one from the Open Quantum Materials Database"}, "ground_state": {"method": "r²SCAN", "program": "dft", "energy_above_hull_meV_per_atom": 42, "band_gap_eV": 0.0, "magnetic_order": "ferrimagnetic"}, "notes_on_the_results": {"notes": ["It is a half-metal in HSE06: the minority spin has a gap of 1.03 eV, with the Fermi level about 0.4 eV above the gap's lower edge.", "In r²SCAN it isn't a half-metal.", "The remaining notes are on the crystal's structure and ground state.", "The crystal's relaxation began in space group I-4 with 8 atoms in the primitive cell, and didn't keep that symmetry.", "Without a U, r²SCAN may turn an insulating nitride with moments into a metal: in our tests HSE06 opened a gap of over 0.3 eV in 12 of 40 such metals."]}, "run_times": {"this_property": ["HSE06 single point with band energies, 2 runs (16 atoms, 75 k-points, bands at 10 k-points, spin-polarised): 2.3 to 3.0 min each on 16 vCPUs (Intel Xeon).", "PBEsol+U single point, 6 runs (16 atoms, 16 k-points, spin-polarised): 10 to 29 s each on 4 vCPUs (Intel Xeon), summing to 1.7 min.", "PBEsol+U search for the lowest filling of the orbitals (16 atoms, 16 k-points, spin-polarised, light settings): 34 s on 4 vCPUs (Intel Xeon).", "Together these used 94 vCPU-minutes."]}}